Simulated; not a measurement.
{"formula": "Y3RuAl3Ge2", "space_group": "P-62m", "property": "plasma frequency and Fermi velocity", "method": {"name": "r²SCAN", "program": "The DFT code and BoltzTraP2 26.3.1", "known_error": "In our tests on 28 metals, its plasma frequencies missed the measured ones by 13% in the median and were mostly too high, most of all in the magnets Fe and FeSn, at 1.7 and 2.6 times the measured."}, "notes": ["BoltzTraP2 interpolated the bands from 252 irreducible k-points. The sums over the Fermi surface are at 300 K, without spin–orbit coupling. The plasma frequency is Drude's, unscreened. All electrons are taken to have one mean free path λ, which isn't calculated. Correlations that make electrons heavier are left out."], "values": {"plasma_frequency_eV": 1.65, "rms_fermi_velocity_1e5_m_per_s": 2.8, "resistivity_times_mean_free_path_1e-16_ohm_m2": 54.0, "lowest_plasma_frequency_eV": 1.36, "highest_plasma_frequency_eV": 2.12, "resistivity_times_mean_free_path_along_best_axis_1e-16_ohm_m2": 33.3, "resistivity_times_mean_free_path_along_worst_axis_1e-16_ohm_m2": 78.2}, "structure": {"cell": {"a": 6.967, "c": 4.237}, "sites": [["Y", "3f", 0.417, 0, 0], ["Ru", "1a", 0, 0, 0], ["Al", "3g", 0.7749, 0, 0.5], ["Ge", "2d", "1/3", "2/3", 0.5]], "relaxed_in": "r²SCAN", "starting_structure": "a calculated one from the Alexandria database"}, "ground_state": {"method": "r²SCAN", "program": "dft", "energy_above_hull_meV_per_atom": 0, "magnetic_order": "none"}, "notes_on_the_results": {"notes": ["The plasma frequency is 1.36 eV in the ab plane and 2.12 along c, with a root mean square of 1.65. On their own k-mesh, these sums have 0.27 states per eV and atom at the Fermi level.", "The resistivity times λ is 78.2 × 10⁻¹⁶ Ω m² in the ab plane and 33.3 along c, with a harmonic mean of 54.0."]}, "run_times": {"this_property": ["r²SCAN single point with band energies (9 atoms, 324 k-points, bands at 48 k-points): 17 s on 4 vCPUs (AMD EPYC).", "r²SCAN single point with band energies, 4 runs (9 atoms, 324 k-points): from 10 s (bands at 126 k-points) to 13 s (bands at 320 k-points) on 16 vCPUs (AMD EPYC), summing to 48 s.", "BoltzTraP2, band interpolation and Boltzmann transport, 3 runs (9 atoms, 5 bands): from 2 s (48 irreducible k-points) to 3 s (252 irreducible k-points) on 4 vCPUs (AMD EPYC), summing to 8 s.", "Together these used 14 vCPU-minutes."]}}